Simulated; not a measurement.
{"formula": "Ba4Ca5", "space_group": "I4/mmm", "property": "magnetic moments under pressure", "method": {"name": "r²SCAN, from cells of slightly less and more volume with the shape and atoms relaxed, at 0 K", "program": "dft", "known_error": "In our tests of r²SCAN on three strongly magnetic metals, the net moment's fall with pressure was within 12% of the measured one in two of them, but three times too small in YFe₂, and in 29 crystals whose d ln m/d ln V was 1 or more, another meta-GGA found no magnetic order in half, and typically differed by a factor of two in the rest."}, "caution": "The crystal's structure or ground state is in some doubt; see the notes after the results.", "values": {"log_moment_slope_with_log_volume": -1.06, "hydrostatic_bulk_modulus_GPa": 11.7}, "structure": {"cell": {"a": 13.438, "c": 5.215}, "sites": [["Ba", "8i", 0.3233, 0, 0], ["Ca", "2a", 0, 0, 0], ["Ca", "8h", 0.336, 0.336, 0]], "relaxed_in": "r²SCAN", "starting_structure": "a calculated one from the Alexandria database"}, "ground_state": {"method": "r²SCAN", "program": "dft", "energy_above_hull_meV_per_atom": 45, "magnetic_order": "ferrimagnetic", "kind_of_order_is_decided_in_this_method": false}, "notes_on_the_results": {"notes": ["With 2% less and more volume (steps of 0.02 in ln V), and the shape and atoms relaxed, in the same magnetic order, the pressure changes by +0.24 and −0.23 GPa, which is a bulk modulus of 11.7 GPa. Each 1% of volume changes a by 0.17% and c by 0.66%.", "The integral of the spin density's size, which is 0.34 μB per atom, changes by +2.04% when squeezed and by −2.21% when stretched, so d ln m/d ln V is −1.06. The net moment changes by +0.018 and −0.020 μB per formula unit.", "The remaining notes are on the crystal's structure and ground state.", "Another structure of this formula, one from Alexandria in space group I4/mmm too, with much the same sites, lies 7 meV per atom below the crystal.", "The magnetic order is undecided, since a rougher run with opposed spins, which are slight within the atomic spheres, ended near or below parallel spins and wasn't followed up. DFT often gives a metal weak moments that the real one lacks, so this one's may not be real."]}, "run_times": {"this_property": ["r²SCAN relaxation in a fixed cell, 7 runs (9 atoms, 180 k-points, spin-polarised): from 20 s (1 step) to 83 s (2 steps) on 16 vCPUs, summing to 5.7 min."]}}